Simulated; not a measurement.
{"formula": "Ga2GeCl8", "space_group": "C2/m", "property": "relaxed structure and formation energy", "method": {"name": "r²SCAN+rVV10", "program": "dft", "known_error": "On crystals of molecules or chains in our tests, it missed measured formation enthalpies by 0.07 eV per atom and volumes by 3% on average. Its competing phases and elements may have used any of our builds. Put on one zero, their energies agreed within 0.13 meV per atom in nine of ten, but about one magnetic run in fifty ended in another state."}, "notes": ["The hull is built from a list of measured and predicted phases of these elements, in the same method. Most of those were relaxed by a learned potential and then loosely by DFT, which in a few left the potential's cell as it was.", "A label such as Cl1 counts that element's sites, in the structure's order.", "The formation energy is relative to α-Ga, diamond Ge and Cl₂ molecules.", "The gap of a halide in r²SCAN+rVV10 is typically 25 to 35% too narrow, by our tests."], "caution": "Some of these results are doubtful; see the notes after them.", "structure": {"cell": {"a": 12.799, "b": 7.609, "c": 6.121, "beta": 95.87}, "sites": [["Ga", "4i", 0.1861, 0, 0.6349], ["Ge", "2a", 0, 0, 0], ["Cl", "4i", 0.1776, 0, 0.2727], ["Cl", "4i", 0.3479, 0, 0.7584], ["Cl", "8j", 0.0956, 0.2247, 0.7473]], "relaxed_in": "r²SCAN+rVV10", "before_relaxation": {"source": "a calculated one from the Open Quantum Materials Database", "space_group": "C2/m", "cell": {"a": 12.415, "b": 9.421, "c": 6.186, "beta": 97.19}, "sites": [["Ga", "4i", 0.1983, 0, 0.6522], ["Ge", "2a", 0, 0, 0], ["Cl", "4i", 0.1831, 0, 0.289], ["Cl", "4i", 0.367, 0, 0.7775], ["Cl", "8j", 0.1049, 0.1835, 0.7648]]}}, "values": {"formation_energy_eV_per_atom": -1.248, "energy_above_hull_meV_per_atom": 14, "cohesive_energy_eV_per_atom": 3.12, "band_gap_eV": 3.84, "gap_is_direct": false, "least_direct_gap_eV": 4.1, "density_g_per_cm3": 2.78, "volume_Å3_per_atom": 26.95, "magnetic_order": "none", "dimensions_of_bonding": 1, "is_polar": false, "nearest_neighbours_Å": {"Ga–Cl": 2.13, "Ge–Cl": 2.68}, "neighbours": {"Ga": "4 Cl (1 at 2.13 and 3 at 2.21 Å) [GaCl₄ tetrahedron, angles 101 to 114°]", "Ge": "6 Cl at 2.68 Å [GeCl₆ octahedron, angles 79 to 101°]", "Cl1": "1 Ga at 2.21 Å and 1 Ge at 2.68 Å (Ga–Cl–Ge 125°)", "Cl2": "1 Ga at 2.13 Å", "Cl3": "1 Ga at 2.21 Å and 1 Ge at 2.68 Å (Ga–Cl–Ge 88°)"}, "shortest_distances_of_other_pairs_Å": {"Ga–Ge": 3.43}, "lowest_mixture_of_other_formulas": [{"formula": "GaCl3", "space_group": "P2_1/c", "share_of_atoms": 0.727, "formation_energy_eV_per_atom": -1.366, "structure_is_by_analogy": true}, {"formula": "GeCl4", "space_group": "P2_1/c", "share_of_atoms": 0.227, "formation_energy_eV_per_atom": -1.155, "structure_is_from": "the Materials Project"}, {"formula": "Ge", "share_of_atoms": 0.045}], "energy_above_that_mixture_meV_per_atom": 8}, "notes_on_the_results": {"notes": ["DFT reaches this structure both by itself and after a learned potential has taken the relaxation's first steps. No distortion of lower symmetry was looked for, except any that an order of spins or orbitals brings, so the crystal may be unstable against one.", "The crystal's relaxation moved far from the starting structure.", "Through its 4 Cl, Ga shares an edge with 1 Ge, and a corner with 1 Ge. Through its 6 Cl, Ge shares edges with 2 Ga, and corners with 2 Ga.", "The strongest bonds, judged by their lengths, form chains, and the shortest contact between those is Cl–Cl at 3.59 Å.", "The crystal lies 14 meV per atom above another structure of this formula, one built by analogy with a form of Ga₂SnCl₈, in space group C2/c. That structure has a formation energy of −1.261 eV per atom and 27.0 Å³ per atom, and is listed with 22 atoms in its primitive cell. On its own mesh of k-points, that structure's gap is 4.0 eV in r²SCAN+rVV10.", "The GaCl₃ in the mixture lies 5 meV per atom below a measured form, which is in space group C2/m (COD 8103997).", "No moments survive from a start with parallel spins.", "The band gap is indirect, from the zone-boundary point k = (1, 0, −0.5) to a point near k = (0.05, 0, 0.25). The least direct gap lies at the zone-boundary point k = (1, 0, −0.5). Here k is in the reciprocal axes of the conventional cell."]}, "run_times": {"relaxation_and_ground_state": ["The learned potential PET-MAD, first guess at the structure, which DFT may not use (11 atoms): 17 s on 4 vCPUs (AMD EPYC).", "r²SCAN+rVV10 single point, 2 runs (11 atoms, 30 k-points, spin-polarised): 13 to 14 s each on 4 vCPUs (Intel Xeon).", "r²SCAN+rVV10 relaxation, 3 runs (11 atoms): from 6 s (126 k-points, 2 steps) to 10 s (30 k-points, 8 steps) on 16 vCPUs (AMD EPYC), summing to 23 s.", "r²SCAN+rVV10 relaxation (11 atoms, 24 k-points, 2 steps): 11 s on 4 vCPUs (Intel Xeon).", "r²SCAN+rVV10 single point with band energies, 3 runs (11 atoms, 30 k-points): from 6 s (bands at 40 k-points) to 9 s (bands at 78 k-points) on 16 vCPUs (AMD EPYC), summing to 21 s.", "Together these used 15 vCPU-minutes."]}}